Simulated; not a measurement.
{"formula": "Na2CrH5", "space_group": "Pnma", "property": "band gap", "method": {"name": "HSE06, without phonons or spin–orbit coupling", "program": "dft", "known_error": "In our tests on 44 magnetic insulators of 3d metals, HSE06 missed the measured gap, mostly an edge of absorption, by 0.7 eV on average, and was usually too wide."}, "notes": ["HSE06's band edges were sought on its k-mesh, at points where the ground state's bands lie at or near their edges, and where its own levels pointed to a narrower gap. So a place that symmetry doesn't fix is usually taken from those bands, and is only rough.", "HSE06 can open a false gap in a magnetic chalcogenide, pnictide or intermetallic compound of V, Cr, Fe, Co or Ni that is really a metal, or make a real gap far too wide: in one of our tests three times the measured one.", "Excitations within a partly filled d shell can absorb light far below this gap.", "Coordinates of k are in the reciprocal axes of the conventional cell.", "The remaining notes are on the crystal's structure and ground state.", "r²SCAN can choose the wrong magnetic order, or give one to a crystal that really has none."], "structure": {"cell": {"a": 6.665, "b": 5.01, "c": 10.171}, "sites": [["Na", "4c", 0.01, 0.25, 0.2251], ["Na", "4c", 0.3516, 0.25, 0.9182], ["Cr", "4c", 0.3367, 0.25, 0.5559], ["H", "4a", 0, 0, 0], ["H", "4c", 0.2185, 0.25, 0.4028], ["H", "4c", 0.455, 0.25, 0.7029], ["H", "8d", 0.1795, 0.0108, 0.6096]], "relaxed_in": "r²SCAN", "starting_structure": "a calculated one from the Alexandria database"}, "values": {"band_gap_eV": 4.74, "gap_type": "indirect", "valence_top_at": "near k = (0.33, 0.17, 0.5)", "conduction_bottom_at": "zone-boundary point k = (0, 0.5, 0)", "least_direct_gap_eV": 4.8, "least_direct_gap_at": "zone-boundary point k = (0, 0.5, 0)"}, "ground_state": {"method": "r²SCAN", "program": "dft", "energy_above_hull_meV_per_atom": 6, "band_gap_eV": 3.36, "magnetic_order": "antiferromagnetic"}, "run_times": {"this_property": ["HSE06 single point with band energies (32 atoms, 18 k-points, bands at 6 k-points, spin-polarised): 71 s on 16 vCPUs (Intel Xeon)."]}}